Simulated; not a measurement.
{"fragment": "SiI3", "formula": "SiI3", "face": "TiSi(210)", "about": "Part of a network of reactions for the thermal atomic layer deposition of TiSi on itself. The slab was cut from the crystal at rev-vdW-DF2's lattice (a = 6.520, b = 3.632, c = 4.994 Å), and is 8.2 Å thick, with its lowest 56% of atoms held and Si outermost. In rev-vdW-DF2 it had the lowest surface energy of 38 endings of 9 low-index faces that aren't polar, each in its smallest cell, at chemical potentials midway between those of the film's equilibria with its two neighbouring solids. In rev-vdW-DF2's tests of this slab with Cl, CO and an adatom, a finer k-mesh than the energies' moved an energy of adsorption by up to 0.005 eV (0.3%), a wider cell (where the site was the same) by 0.006 eV (0.4%), and more held layers by 0.03 eV (1.6%), where the percentages are of those energies' mean size.", "method": "Plane-wave PAW DFT. rev-vdW-DF2 made the structures and vibrations, from starts that learned potentials proposed, and r²SCAN+rVV10, optB88-vdW and RPBE are single points on those structures. optB88-vdW is close kin to rev-vdW-DF2, so their agreement shows little, and RPBE has no dispersion, so it binds large fragments too weakly. A star marks what is adsorbed. Each fragment is alone in its cell on a clean face, where a film that grows is crowded and rough. Energies are electronic, with no zero-point energy unless they say so. The slab is Ti32Si32, with its lowest 36 atoms held, in a cell of 0.97 nm² by 25 Å, with a dipole correction. Its k-mesh is 2×2 shifted for structures and 3×3 shifted for energies, which are extrapolated from a Gaussian smearing of 0.2 eV. Each energy had a search for lower electronic states. rev-vdW-DF2's also tested for a magnet, and the other methods have spin only where it found one. Free molecules and solids were relaxed in rev-vdW-DF2 too, in cells and meshes of their own, and each method has one cutoff for them and the slab. Atoms count as bonded within 1.22 times the sum of their covalent radii plus 0.1 Å, and hollows of different stacking aren't told apart. Wavenumbers are with the slab held still, so by the reduced mass the stretch of a bond to one of its atoms is too low, by up to about half where that atom is much the lighter.", "search": "The learned potential PET-MAD relaxed 112 starts, which were made by docking it at random sites. It then tried 64 changes to the lowest. Another learned potential relaxed 144 more starts. DFT relaxed 6 of the proposed structures. Its state came from none of those searches' starts, but from a second search or a saddle's descent.", "known_errors": ["Against 9 binding energies of H, O and small molecules on Ru, Rh and Ir, derived from measurements, the mean absolute error was 0.33 eV (29% of the mean size) in rev-vdW-DF2, 0.49 (43%) in r²SCAN+rVV10, 0.33 (29%) in optB88-vdW and 0.29 (25%) in RPBE. In rev-vdW-DF2, all of them were too strong. RPBE's error is mostly that of NH₃ and two alkanes, which it binds too weakly or not at all. In rev-vdW-DF2, 7 differences between them of over 0.2 eV (0.61 on average) were 25% off, and 100% had the right sign. So rev-vdW-DF2 missed our pass mark (0.2 eV and 25%, with differences under 50% off and 85% right in sign). Trends between faces are barely tested. No measured case had a halogen, a precursor or a large ligand, or was on Mo or a compound.", "A random 75 early fragments were searched again, about three times as hard and from another seed. In rev-vdW-DF2 that found a state over 0.1 eV lower (3% of a mean formation energy) in 6 of them, by at most 0.8 eV. The larger ones among them had had about 50 to 65 starts on PET-MAD, where later ones have 112."], "first_starts_that_became_something_else_on_PET-MAD": {"SiI2* + I*": 73, "3 I* + Si*": 7, "SiI* + 2 I*": 3}, "formation_energy_eV": {"reaction": "3 HI(g) + SiH4(g) → SiI3* + 3.5 H2(g)", "rev-vdW-DF2": -4.25, "r²SCAN+rVV10": -4.08, "optB88-vdW": -4.4, "RPBE": -2.58, "range": "1.82 eV, 48% of their mean size (0.32 eV without RPBE)", "signs": "agree"}, "in_rev-vdW-DF2": {"bonded": "I to 1 Ti (×3); Si to 1 Si", "bonds_to_the_slab_Å": {"I1–Ti(s)": [2.83], "Si2–Si(s)": [2.4], "I3–Ti(s)": [2.81], "I4–Ti(s)": [2.74]}, "own_bonds_Å": {"I1–Si2": 2.9, "Si2–I3": 2.78, "Si2–I4": 2.96}, "bader_charge_e": -0.78, "bader_charges_e": {"I1": -0.43, "Si2": 0.49, "I3": -0.42, "I4": -0.43}, "work_function_eV": {"clean": 4.59, "with_it": 4.82}, "d_band_centre_of_the_bonded_atoms_when_clean_eV": 0.99, "largest_move_of_a_slab_atom_Å": 0.19, "wavenumbers_cm-1": "22 28 29 35 44 75 86 90 105 158 180 256", "poses_and_their_eV_above_it_on_the_structures_mesh": [["I to 1 Ti (×3); Si to 1 Si", 0.0], ["I to 1 Ti (×2); Si to 1 Si; I to 1 Si and 2 Ti", 0.13], ["I to 2 Ti; Si to 1 Si; I to 1 Ti (×2)", 0.2]], "structure_Å": "I1 0.00 0.00 2.43; Si2 -0.26 -2.88 2.28; I3 2.38 -3.69 2.55; I4 -2.78 -4.44 2.51; Ti(s) 0.05 0.94 -0.24; Si(s) -0.29 -3.49 -0.05; Ti(s) 2.38 -3.45 -0.25; Ti(s) -2.62 -4.56 -0.22"}, "doubts": ["Some of these results are doubtful; see the notes after them."], "notes_on_the_results": {"doubts": ["In DFT 2 of its 6 starts didn't stay whole, and the lowest of those became SiI2* + I*, so this minimum may be a high and short-lived one, whose energy is no guide to how strongly the face binds it."]}, "run_times": ["a search for a fragment's poses with the learned potential PET-MAD (68 atoms): 442 s on 16 vCPUs (Intel Xeon).", "relaxations with a learned potential, and not DFT (68 atoms): 17 s on one shared H100.", "rev-vdW-DF2 relaxation of a slab, 7 runs (64 to 68 atoms): 49 to 124 s each on 16 vCPUs (AMD EPYC, Intel Xeon).", "rev-vdW-DF2 single point on a slab, with a search for lower electronic states, 3 runs (64 to 68 atoms): 60 to 234 s each on 16 vCPUs (AMD EPYC, Intel Xeon).", "r²SCAN+rVV10 single point on a slab, with a search for lower electronic states, 2 runs (64 to 68 atoms): 84 to 346 s each on 16 vCPUs (AMD EPYC, Intel Xeon).", "optB88-vdW single point on a slab, with a search for lower electronic states, 2 runs (64 to 68 atoms): 47 to 72 s each on 16 vCPUs (Intel Xeon).", "RPBE single point on a slab, with a search for lower electronic states, 2 runs (64 to 68 atoms): 32 to 72 s each on 16 vCPUs (Intel Xeon).", "rev-vdW-DF2 force constants of an adsorbate by finite differences in the DFT code (68 atoms): 384 s on 16 vCPUs (Intel Xeon)."]}